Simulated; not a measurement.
{"material": "amorphous Al₀.₇Ti₀.₃O₁.₆₅ on monolayer WS₂", "family": "amorphous insulators on monolayer channels", "design": {"channel": "WS2", "host": "Al", "guest": "Ti", "share": 0.3, "nitrogen": 0}, "what": "one cell of amorphous Al₀.₇Ti₀.₃O₁.₆₅", "formula": "Al30Ti13O71", "method": "Quenched from the melt with the learned potential PET-MAD, which also gave the vibrations, and relaxed with its cell in r²SCAN (our DFT code). The gap with vibrations is from one snapshot, so its difference from the gap at rest is noisy. A gap is at Γ. It passes over one filled level for every 20 anions, and up to as many empty ones that are spread over fewer than ten atoms. The optical permittivity is from r²SCAN in VASP.", "check_against_measurements": {"summary": "This method failed its check, against 20 barriers for holes by photoemission on MoS₂ and WS₂ of one or more layers. A change of insulator was 1.31 eV off (root mean square), where 0.5 was allowed and predicting no change gives 1.28. The values were 1.0 eV off, and the worst, one each of TiO₂ and ZnO, 2.5 eV. Three changes of channel on silica were 0.95 eV off, against 0.57. Six conduction edges by internal photoemission were from 0.4 eV too low to 1.4 eV too high. These figures are from before hydrogen was tethered to the anions in the melt. The channel's gap, which the barrier for electrons subtracts, is unchecked, as are the density, the permittivity and the bonds.", "properties": {}}, "caveats": ["By our own rule, a cell is partly crystallised if its cations' strongest Bragg peak is over half a perfect crystal's. Glassy ones have 0.15 to 0.4 of it, and some lie between.", "The hybrid's gaps of these glasses can miss those of real films by about 2 eV either way. Silica's is 9.9 eV against a measured 8.9 (Afanas'ev and Stesmans, 2000)."], "quench_ps": 14.4, "partly_crystallised": false, "density_g_cm3": 3.056, "optical_permittivity_zz": 3.258, "gap_ev": {"r2scan": 4.029, "hse06": 5.347, "dielectric_dependent_pbe0": 6.708, "dielectric_dependent_pbe0_with_vibrations": 6.557}, "cations": {"Al": {"anions_around": 4.433, "median_bond_angstrom": 1.792}, "Ti": {"anions_around": 5.385, "median_bond_angstrom": 1.916}}, "largest_force_left_ev_angstrom": 0.034, "structure_from_learned_potential": {"lattice_angstrom": [[11.197, 0.0, 0.0], [0.0, 11.197, 0.0], [0.0, 0.0, 11.197]], "sites_fractional": [["O", 0.0466, 0.7197, 0.6693], ["O", 0.3816, 0.0656, 0.9196], ["Ti", 0.6159, 0.2539, 0.1189], ["Al", 0.2528, 0.8346, 0.4315], ["Al", 0.9647, 0.2394, 0.4611], ["O", 0.6637, 0.7431, 0.9201], ["O", 0.8945, 0.048, 0.9529], ["Al", 0.7569, 0.7393, 0.5722], ["Al", 0.8021, 0.5726, 0.2255], ["O", 0.3798, 0.7702, 0.5006], ["Al", 0.7768, 0.0299, 0.0603], ["O", 0.8699, 0.635, 0.4996], ["O", 0.6335, 0.7075, 0.476], ["Al", 0.2484, 0.054, 0.2725], ["Al", 0.0626, 0.2227, 0.9106], ["Al", 0.906, 0.8376, 0.1793], ["Ti", 0.963, 0.7549, 0.4135], ["O", 0.8748, 0.4994, 0.1091], ["Al", 0.9255, 0.9874, 0.5985], ["O", 0.1889, 0.9168, 0.552], ["O", 0.1231, 0.07, 0.9561], ["O", 0.2748, 0.1533, 0.1495], ["Ti", 0.1323, 0.2921, 0.2134], ["Al", 0.4862, 0.236, 0.5617], ["O", 0.2156, 0.277, 0.9213], ["O", 0.3454, 0.8717, 0.7246], ["O", 0.9112, 0.3595, 0.5475], ["Al", 0.6791, 0.1406, 0.3719], ["O", 0.8342, 0.163, 0.386], ["Al", 0.2419, 0.4167, 0.8506], ["O", 0.7702, 0.8679, 0.1022], ["O", 0.5969, 0.2585, 0.4469], ["Ti", 0.9866, 0.9387, 0.8667], ["O", 0.3927, 0.4487, 0.8317], ["O", 0.2798, 0.1054, 0.6835], ["Ti", 0.6551, 0.0129, 0.6067], ["Al", 0.1514, 0.8083, 0.0305], ["O", 0.1456, 0.5194, 0.4978], ["O", 0.6685, 0.644, 0.1737], ["O", 0.1063, 0.6772, 0.0993], ["O", 0.1625, 0.5299, 0.9158], ["O", 0.4868, 0.5464, 0.0503], ["O", 0.7627, 0.6474, 0.7136], ["Al", 0.649, 0.77, 0.0769], ["Ti", 0.4912, 0.655, 0.4394], ["O", 0.4474, 0.6949, 0.262], ["O", 0.6719, 0.8556, 0.6566], ["O", 0.7989, 0.0687, 0.6435], ["O", 0.6503, 0.0093, 0.4514], ["O", 0.8822, 0.8328, 0.8199], ["Ti", 0.9363, 0.3492, 0.7277], ["Al", 0.5301, 0.5526, 0.1985], ["O", 0.7844, 0.3204, 0.7486], ["O", 0.0909, 0.0628, 0.246], ["Ti", 0.0504, 0.5524, 0.0248], ["O", 0.3097, 0.9061, 0.298], ["O", 0.9647, 0.3618, 0.9164], ["O", 0.011, 0.2848, 0.3154], ["O", 0.2884, 0.8535, 0.0716], ["Al", 0.0192, 0.0567, 0.0913], ["Al", 0.9444, 0.055, 0.3246], ["O", 0.9906, 0.5115, 0.7144], ["Al", 0.4001, 0.0233, 0.7539], ["O", 0.0241, 0.2188, 0.7571], ["O", 0.2467, 0.678, 0.6927], ["O", 0.0849, 0.4209, 0.1294], ["O", 0.6071, 0.3925, 0.2148], ["O", 0.5063, 0.0944, 0.6365], ["O", 0.6359, 0.0775, 0.021], ["O", 0.2262, 0.4365, 0.6926], ["O", 0.2741, 0.1041, 0.4211], ["O", 0.5211, 0.3323, 0.6807], ["Al", 0.6074, 0.8309, 0.7967], ["Al", 0.6433, 0.6228, 0.8182], ["Al", 0.5018, 0.4374, 0.9428], ["Ti", 0.9231, 0.6681, 0.7745], ["O", 0.3642, 0.3348, 0.5352], ["O", 0.7774, 0.4715, 0.3464], ["Al", 0.3902, 0.8198, 0.1809], ["Ti", 0.1741, 0.8338, 0.7083], ["O", 0.6856, 0.4549, 0.5534], ["Al", 0.5117, 0.9957, 0.9823], ["O", 0.8772, 0.848, 0.5396], ["Al", 0.3939, 0.7196, 0.6604], ["O", 0.4368, 0.5728, 0.5894], ["O", 0.1192, 0.7529, 0.402], ["O", 0.0381, 0.9712, 0.7107], ["Al", 0.6299, 0.4061, 0.3829], ["Ti", 0.1871, 0.094, 0.5546], ["O", 0.0036, 0.0733, 0.4866], ["Al", 0.3931, 0.4372, 0.6662], ["O", 0.8788, 0.0544, 0.1773], ["O", 0.8972, 0.6955, 0.2586], ["O", 0.118, 0.2551, 0.5267], ["O", 0.1278, 0.8343, 0.8733], ["O", 0.0269, 0.2171, 0.0769], ["O", 0.5211, 0.7053, 0.7568], ["O", 0.242, 0.3544, 0.3152], ["Al", 0.6602, 0.3951, 0.6994], ["O", 0.019, 0.8907, 0.0757], ["O", 0.7746, 0.2638, 0.0715], ["O", 0.5429, 0.9623, 0.8287], ["Al", 0.2664, 0.1402, 0.992], ["Al", 0.1329, 0.5679, 0.6496], ["Al", 0.8294, 0.4839, 0.4957], ["O", 0.9334, 0.6269, 0.923], ["O", 0.933, 0.8966, 0.3245], ["O", 0.5194, 0.8672, 0.0875], ["Ti", 0.2144, 0.3777, 0.4737], ["O", 0.6078, 0.144, 0.2366], ["O", 0.5089, 0.2953, 0.006], ["O", 0.6258, 0.4746, 0.8393], ["O", 0.5138, 0.5113, 0.3609], ["Ti", 0.9099, 0.3451, 0.069]]}, "structure_after_r2scan": {"lattice_angstrom": [[11.338, 0.068, 0.1], [0.068, 11.362, 0.341], [0.1, 0.341, 10.841]], "sites_fractional": [["O", 0.0492, 0.7174, 0.6715], ["O", 0.386, 0.0701, 0.9186], ["Ti", 0.6216, 0.261, 0.122], ["Al", 0.2525, 0.8311, 0.4289], ["Al", 0.9626, 0.244, 0.451], ["O", 0.6538, 0.7445, 0.9216], ["O", 0.9055, 0.0522, 0.9454], ["Al", 0.748, 0.7436, 0.5722], ["Al", 0.8165, 0.5792, 0.2216], ["O", 0.3821, 0.768, 0.4941], ["Al", 0.7823, 0.0399, 0.0501], ["O", 0.8654, 0.6385, 0.5039], ["O", 0.6339, 0.7124, 0.4691], ["Al", 0.244, 0.0512, 0.2738], ["Al", 0.0615, 0.2204, 0.9108], ["Al", 0.8985, 0.8517, 0.1838], ["Ti", 0.9642, 0.7544, 0.4199], ["O", 0.9003, 0.4915, 0.1238], ["Al", 0.9172, 0.9823, 0.6038], ["O", 0.1895, 0.9127, 0.5482], ["O", 0.1315, 0.0681, 0.9576], ["O", 0.2713, 0.1589, 0.1503], ["Ti", 0.1519, 0.2961, 0.211], ["Al", 0.4878, 0.2426, 0.5642], ["O", 0.2129, 0.2753, 0.9139], ["O", 0.3504, 0.8654, 0.7247], ["O", 0.908, 0.3555, 0.5446], ["Al", 0.6816, 0.1467, 0.377], ["O", 0.8352, 0.167, 0.3773], ["Al", 0.2358, 0.4172, 0.8477], ["O", 0.7688, 0.8772, 0.0955], ["O", 0.6054, 0.264, 0.452], ["Ti", 0.9887, 0.9337, 0.8674], ["O", 0.3849, 0.4499, 0.8342], ["O", 0.2659, 0.0932, 0.6881], ["Ti", 0.6479, 0.0133, 0.6229], ["Al", 0.1523, 0.8003, 0.0351], ["O", 0.131, 0.5207, 0.4999], ["O", 0.6795, 0.644, 0.1662], ["O", 0.1088, 0.6617, 0.0888], ["O", 0.1443, 0.5347, 0.877], ["O", 0.4896, 0.5483, 0.0481], ["O", 0.756, 0.6495, 0.7183], ["Al", 0.6519, 0.7801, 0.0779], ["Ti", 0.4961, 0.657, 0.4331], ["O", 0.4589, 0.6995, 0.2557], ["O", 0.6565, 0.8515, 0.656], ["O", 0.7928, 0.0584, 0.6576], ["O", 0.6528, 0.0156, 0.4621], ["O", 0.8868, 0.832, 0.8232], ["Ti", 0.9287, 0.3497, 0.7328], ["Al", 0.5433, 0.5541, 0.1946], ["O", 0.7794, 0.3161, 0.7602], ["O", 0.0901, 0.0448, 0.2491], ["Ti", 0.0492, 0.5465, 0.0134], ["O", 0.3145, 0.9095, 0.2934], ["O", 0.9647, 0.3596, 0.9231], ["O", 0.0095, 0.2883, 0.2946], ["O", 0.2894, 0.8396, 0.069], ["Al", 0.0273, 0.0497, 0.0913], ["Al", 0.9432, 0.0525, 0.327], ["O", 0.9756, 0.5115, 0.7066], ["Al", 0.3934, 0.0196, 0.7514], ["O", 0.0209, 0.2223, 0.7558], ["O", 0.2467, 0.6758, 0.6871], ["O", 0.1185, 0.4141, 0.1043], ["O", 0.6209, 0.3953, 0.2143], ["O", 0.4957, 0.0987, 0.636], ["O", 0.644, 0.0904, 0.0097], ["O", 0.2277, 0.4331, 0.6831], ["O", 0.2626, 0.1043, 0.4199], ["O", 0.5208, 0.3319, 0.6865], ["Al", 0.5808, 0.8237, 0.7972], ["Al", 0.6404, 0.6206, 0.8298], ["Al", 0.4936, 0.4387, 0.9461], ["Ti", 0.9154, 0.6696, 0.7692], ["O", 0.3652, 0.3364, 0.5355], ["O", 0.785, 0.4786, 0.3485], ["Al", 0.3953, 0.8254, 0.1771], ["Ti", 0.1781, 0.828, 0.7068], ["O", 0.6883, 0.4564, 0.5577], ["Al", 0.5222, 0.0106, 0.9768], ["O", 0.8737, 0.8433, 0.5542], ["Al", 0.3939, 0.7124, 0.6582], ["O", 0.4387, 0.5712, 0.5874], ["O", 0.1196, 0.758, 0.398], ["O", 0.0397, 0.9725, 0.7055], ["Al", 0.6419, 0.412, 0.3888], ["Ti", 0.1741, 0.0895, 0.5577], ["O", 0.9969, 0.0742, 0.4869], ["Al", 0.3945, 0.4348, 0.664], ["O", 0.8822, 0.043, 0.1741], ["O", 0.9, 0.704, 0.2563], ["O", 0.1124, 0.2542, 0.5212], ["O", 0.1302, 0.8324, 0.874], ["O", 0.0324, 0.209, 0.0791], ["O", 0.5126, 0.6935, 0.7635], ["O", 0.2379, 0.3642, 0.3219], ["Al", 0.6572, 0.3932, 0.7081], ["O", 0.0217, 0.8853, 0.0777], ["O", 0.7847, 0.2599, 0.0805], ["O", 0.5432, 0.9645, 0.8229], ["Al", 0.2674, 0.141, 0.9876], ["Al", 0.1273, 0.5678, 0.6582], ["Al", 0.8329, 0.4881, 0.5022], ["O", 0.921, 0.62, 0.9228], ["O", 0.921, 0.8966, 0.3367], ["O", 0.5237, 0.8799, 0.0857], ["Ti", 0.2078, 0.3831, 0.4877], ["O", 0.6063, 0.1467, 0.2402], ["O", 0.5048, 0.2975, 0.0157], ["O", 0.6211, 0.4722, 0.8445], ["O", 0.5254, 0.5141, 0.3606], ["Ti", 0.9195, 0.3341, 0.0886]]}, "run_times": ["r²SCAN and HSE06 on the channel in our DFT code, 2 runs (3 to 12 atoms): 22 to 28 s each on 16 vCPUs (AMD EPYC, Intel Xeon).", "melt, quench and vibrations of the glass with PET-MAD, 6 runs (114 atoms): 2,612 to 3,048 s each on 4 vCPUs (AMD EPYC).", "r²SCAN relaxation of the glass in our DFT code, 6 runs (114 atoms): 104 to 600 s each on 16 vCPUs (AMD EPYC, Intel Xeon).", "levels of the glass in our DFT code, once with HSE06 and twice with dielectric-dependent PBE0, 6 runs (114 atoms): 201 to 953 s each on 16 vCPUs (AMD EPYC).", "melt and quench of the film with PET-MAD, 16 runs (142 atoms): 2,264 to 2,552 s each on 4 vCPUs (AMD EPYC).", "relaxation of the sheet on the film with PET-MAD and D3, 16 runs (178 atoms): 269 to 775 s each on 4 vCPUs (AMD EPYC, Intel Xeon).", "r²SCAN+rVV10 relaxation of the stack in our DFT code, 16 runs (178 atoms): 60 to 148 s each on 16 vCPUs (AMD EPYC, Intel Xeon)."]}